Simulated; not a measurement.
{"formula": "MnFe4SiB2", "space_group": "I4/mcm", "property": "surface energy and work function", "of": {"face": "(1 0 1)", "terminations": ["Fe, with Si at 0.28 Å beneath it as cut", "B, with Fe at 0.45 Å beneath it as cut"]}, "method": {"name": "r²SCAN on a slab", "program": "dft", "known_error": "In our r²SCAN tests on four faces of Fe and Ni, work functions were 0.25 to 1.0 eV too low, and Fe's mean surface energy matched measurement; other magnets' are untested."}, "notes": ["The slab was started in the crystal's magnetic order, and no other was tried at the face.", "The surface stress is rough: in our test on one face of a metal, it went from 0.8 to 1.9 N/m with the mesh and the thickness.", "The moments are sizes, for each element's outermost atoms, however deep those lie. Each is within a sphere whose radius is about 0.4 of its atom's shortest bond, so a change in that bond at the face changes the value by that alone.", "The cut breaks 34.0 Fe–Fe (2.61 to 2.93 Å), 15.5 Fe–B (2.15 to 2.20 Å), 12.4 Fe–Si (2.36 Å), 12.4 Mn–Fe (2.51 Å), 6.2 Mn–B (2.22 Å) and 3.1 Mn–Si (2.56 Å) bonds per nm², for the two new faces together.", "The slab's two sides differ, so its energy and stress are their means, and any pair of numbers is in the order of the terminations.", "The slab is bare and stoichiometric. A learned potential (PET-OMat) chose its cut and starting positions, from which r²SCAN relaxed it, with its middle held. A reconstruction may have been missed, and no other thickness was tried.", "The remaining notes are on the crystal's structure and ground state.", "r²SCAN puts the magnetic metals Cr, Fe and Co too low in energy beside many of their compounds, so one that has been made can seem unstable, most of all where that element is among its competing phases.", "r²SCAN can give a metal moments that are too large, or that the real one lacks, and can choose the wrong order."], "structure": {"cell": {"a": 5.557, "c": 10.23}, "sites": [["Mn", "4c", 0, 0, 0], ["Fe", "16l", 0.167, 0.667, 0.1393], ["Si", "4a", 0, 0, 0.25], ["B", "8h", 0.3805, 0.8805, 0]], "relaxed_in": "r²SCAN", "starting_structure": "a calculated one from the Materials Project", "slab": {"atoms": 48, "thickness_A": 14.7, "surface_cell": {"a": 5.56, "b": 6.45, "gamma": 115.5}}}, "values": {"mean_surface_energy_J_per_m2": 2.55, "work_function_eV": [4.24, 4.65], "mean_tensile_surface_stress_averaged_over_directions_N_per_m": 2.1, "outer_atoms_move_out_from_slab_middle_A": [{"Fe": -0.14}, {"B": -0.17}], "moment_within_spheres_of_topmost_atoms_μB": [{"Fe": 2.79, "Mn": 2.8}, {"Fe": 2.69, "Mn": 3.37}], "their_moment_within_spheres_in_the_crystal_μB": [{"Fe": 2.22, "Mn": 2.59}, {"Fe": 2.22, "Mn": 2.59}]}, "ground_state": {"method": "r²SCAN", "program": "dft", "energy_above_hull_meV_per_atom": 31, "magnetic_order": "ferromagnetic"}, "notes_on_the_results": {"notes": ["Another cut of this face gives 2.61 J/m²."]}, "run_times": {"this_property": ["The learned potential PET-OMat, first guess at the structure, which DFT may not use (16 atoms): 9 s on 4 vCPUs (Intel Xeon).", "The learned potential PET-OMat, screening and relaxations of candidate slabs, 3 runs (at most 96 atoms): from 56 s (1 face) to 2.1 min (13 faces) on 16 vCPUs, summing to 4.8 min.", "r²SCAN relaxation in a fixed cell, 5 runs (spin-polarised, cell with vacuum): from 91 s (48 atoms, 49 k-points, 5 steps) to 5.2 min (96 atoms, 28 k-points, 6 steps) on 16 vCPUs (AMD EPYC), summing to 16 min.", "r²SCAN single point, 10 runs (spin-polarised): from 63 s (16 atoms, 1,300 k-points) to 7.7 min (96 atoms, 50 k-points, cell with vacuum) on 16 vCPUs (AMD EPYC), summing to 29 min.", "Together these used 13 vCPU-hours.", "These runs were for 5 cuts of its faces together."]}}